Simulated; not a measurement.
{"formula": "BaNb2N4", "space_group": "Cc", "property": "surface energy and band edges", "of": {"face": "(1 1 -1)", "terminations": ["Ba, with N at 0.10 Å beneath it as cut", "N, with N at 0.12 Å and Nb2N at 0.85 Å beneath it as cut"]}, "method": {"name": "r²SCAN on a slab", "program": "dft"}, "notes": ["The cut breaks 6.2 Ba–N (2.67 to 3.08 Å) and 2.1 Nb–N (1.94 Å) bonds per nm², besides 2.1 Ba–N (3.53 Å) contacts, for the two new faces together.", "The slab's two sides differ, so its energy and stress are their means, and any pair of numbers is in the order of the terminations.", "The slab is bare and stoichiometric. A learned potential (PET-OMat) chose its cut.", "The remaining notes are on the crystal's structure and ground state.", "The gap in r²SCAN is typically 20 to 30% too narrow, by our tests."], "caution": "Some of these results are doubtful; see the notes after them.", "values": {"mean_surface_energy_J_per_m2": null, "ionisation_energy_eV": null, "electron_affinity_eV": null}, "structure": {"cell": {"a": 8.488, "b": 13.974, "c": 6.138, "beta": 131.95}, "sites": [["Ba", "4a", 0, 0.1119, 0], ["Nb", "4a", 0.0862, 0.434, 0.7218], ["Nb", "4a", 0.2708, 0.2239, 0.7625], ["N", "4a", 0.0292, 0.2394, 0.3504], ["N", "4a", 0.197, 0.4816, 0.5495], ["N", "4a", 0.2236, 0.3169, 0.9425], ["N", "4a", 0.2859, 0.0954, 0.912]], "relaxed_in": "r²SCAN", "starting_structure": "a calculated one from the Alexandria database", "slab": {"atoms": 42, "thickness_A": 16.8, "surface_cell": {"a": 6.33, "b": 8.18, "gamma": 111.1}}}, "ground_state": {"method": "r²SCAN", "program": "dft", "energy_above_hull_meV_per_atom": 39, "magnetic_order": "none"}, "notes_on_the_results": {"notes": ["As cut, the slab has an electric field inside, from a polar cut or from charge that passes between its sides, and it wasn't relaxed. Another termination of this face needn't have one. Such a field tilts a slab's levels, and makes its energy depend on its thickness. So its figures are unreliable, and none is given as a value.", "The remaining notes are on the crystal's structure and ground state.", "The crystal lies 39 meV per atom above another structure of this formula, one from the Materials Project in space group Pa-3."], "on_the_method": {"known_error": "None applies, since it gives no value."}}, "run_times": {"this_property": ["The learned potential PET-OMat, first guess at the structure, which DFT may not use (14 atoms): 9 s on 4 vCPUs (Intel Xeon).", "The learned potential PET-OMat, screening and relaxations of candidate slabs, 5 runs (at most 128 atoms): from 89 s (1 face) to 6.8 min (12 faces) on 16 vCPUs, summing to 15 min.", "r²SCAN single point, 19 runs: from 8 s (28 atoms, 16 k-points, cell with vacuum) to 3.4 min (28 atoms, 432 k-points) on 16 vCPUs, summing to 24 min.", "r²SCAN single point, 6 runs: from 9 s (28 atoms, 4 k-points, cell with vacuum) to 15 s (14 atoms, 63 k-points) on 4 vCPUs (AMD EPYC), summing to 73 s.", "r²SCAN relaxation in a fixed cell, 2 runs (9 k-points, cell with vacuum): 20 s (28 atoms, 6 steps) and 37 s (42 atoms, 7 steps) on 16 vCPUs (Intel Xeon).", "r²SCAN single point with band energies (42 atoms, 16 k-points, bands at 20 k-points, cell with vacuum): 30 s on 16 vCPUs (AMD EPYC).", "r²SCAN single point with band energies, 2 runs (14 atoms, bands at 1 k-point): 7 s (45 k-points) and 7 s (36 k-points) on 4 vCPUs (AMD EPYC).", "HSE06 single point with band energies (14 atoms, 45 k-points, bands at 2 k-points): 28 s on 16 vCPUs (Intel Xeon).", "HSE06 single point (28 atoms, 4 k-points, cell with vacuum): 13 s on 16 vCPUs (AMD EPYC).", "Together these used 11 vCPU-hours.", "These runs were for 7 cuts of its faces together."]}}